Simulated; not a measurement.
{"formula": "ZnHfN2", "space_group": "I-42d", "property": "electronic permittivity and Born charges", "method": {"name": "HSE06 perturbation theory, with the ions held, on the structure from r²SCAN", "program": "dft", "known_error": "In our tests of HSE06 on 19 crystals without moments, the electronic permittivity was typically 2% from the measured one, and at worst 35% too low."}, "notes": ["The indices and the reflectance, at normal incidence, hold well below the gap and above the vibrations, and the polarisability is by Clausius and Mossotti's relation. A single permittivity is a mean over directions, and the single index and the reflectance follow from the mean electronic permittivity. The principal indices are listed lowest first, and the birefringence is their spread.", "Tensors have x along a and y in the plane of a and b, and a Born tensor is that of the atom at its site's listed position, with a row for each direction of the field.", "The structure's stability wasn't tested in HSE06.", "The values leave out spin–orbit coupling.", "The remaining notes are on the crystal's structure and ground state.", "The gap in r²SCAN is typically 20 to 30% too narrow, by our tests."], "values": {"electronic_permittivity": 5.82, "refractive_index": 2.41, "principal_refractive_indices": [2.394, 2.394, 2.449], "birefringence": 0.055, "reflectance_below_the_gap": 0.171, "electronic_polarisability_Å3_per_formula_unit": 7.91, "electronic_permittivity_tensor": [[5.73, 0, 0], [0, 5.73, 0], [0, 0, 6.0]], "born_charges_e": [{"site": "Zn", "mean": 2.02, "tensor": [[2.07, 0.06, 0], [-0.06, 2.07, 0], [0, 0, 1.92]]}, {"site": "Hf", "mean": 3.72, "tensor": [[3.53, -0.01, 0], [0.01, 3.53, 0], [0, 0, 4.11]]}, {"site": "N", "mean": -2.87, "tensor": [[-2.75, 0, 0], [0, -2.85, 0.81], [0, 0.93, -3.02]]}]}, "structure": {"cell": {"a": 4.701, "c": 9.727}, "sites": [["Zn", "4a", 0, 0, 0], ["Hf", "4b", 0, 0, 0.5], ["N", "8d", 0.2535, 0.25, 0.125]], "relaxed_in": "r²SCAN", "starting_structure": "a calculated one from the Alexandria database"}, "ground_state": {"method": "r²SCAN", "program": "dft", "energy_above_hull_meV_per_atom": 86, "magnetic_order": "none"}, "notes_on_the_results": {"notes": ["The remaining notes are on the crystal's structure and ground state.", "The crystal lies 86 meV per atom above another structure of this formula, one from the Materials Project in space group P3m1."]}, "run_times": {"this_property": ["HSE06 single point (8 atoms, 3×3×3 k-mesh): 8 s on 16 vCPUs (AMD EPYC).", "HSE06 DFPT permittivity and Born charges with their ground state (8 atoms, 3×3×3 k-mesh, further k-points of its own for the field's response): 21 s on 16 vCPUs (AMD EPYC).", "Together these used 7.7 vCPU-minutes."]}}